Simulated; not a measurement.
{"material": "amorphous SiO₂/largely crystalline HfO₂ with an oxide layer of 50% Be and 50% Nb", "family": "dipole layers between amorphous silica and largely crystalline hafnia", "design": {"dopant": "Nb", "codopant": "Be", "share": 50}, "added_cations_1e14_per_cm2": {"Be": 3.63, "Nb": 3.63}, "method": "Learned potentials made this structure. NEP89 quenched the two films, and PET-MAD relaxed them, and then, with every mass set to 25 u, melted the middle of the stack at 5000 K, held it at 3200 K for 4.5 ps, cooled it to 1400 K in 9 ps and then to 100 K, and relaxed it. r²SCAN at 500 eV (PAW, Γ point, dipole correction) then relaxed it for up to 12 steps, towards 0.12 eV/Å. Atoms tagged 0 stayed where the potentials put them, and those tagged 2 moved as one body. The undoped stacks' and crystalline oxides' values were calculated beforehand in the DFT code, with the same PAW files. A threshold shift is the vacuum step of a blank, which is the same stack with a layer of HfO₂, less this stack's.", "check_against_measurements": "This method missed its check: for six elements, differences between mean shifts were 0.32 V off, where 0.25 was allowed and predicting no change gives 0.44. That supports a large change's direction, and not its size. The other quantities are unchecked. No measured shift was compared for Be. No measured shift was compared for Nb.", "limits": "There is no silicon channel, gate metal or fixed charge, and the layer was put at the interface by hand. The potentials have no explicit long-range electrostatics. PET-MAD's energies favour large dipoles more than r²SCAN's do, so it probably exaggerates differences between layers. The slab's free faces can set its gap. The melt's height is fixed by an assumed volume for each oxide, which the added thickness mostly repeats.", "note": "This is one small glass. Its step scatters from glass to glass by 0.6 to 1.2 V, depending on the layer, so only the mean of many is a prediction. A state's shares are as the DFT code divides it among the atoms, and another division would give other shares.", "zero_of_the_shifts": "The blank only adds HfO₂ to HfO₂, which should shift nothing, yet its vacuum step lies 0.26 ± 0.05 V from that of the stack with no layer, for an unknown cause. So the zero of these shifts is unsure by about that much, and those from the blank were mostly more negative than the measured ones. This layer's mean shift is negative from the blank and positive from the stack with no layer, so the calculation doesn't show which way it moves a threshold.", "threshold_shift_of_all_cells_V": {"mean": -0.103, "standard_error": 0.074, "cells": 126, "mean_from_the_stack_with_no_layer": 0.166}, "r2SCAN": {"vacuum_step_hafnia_less_silica_eV": -0.567, "slab_gap_eV": 3.045, "highest_filled_state_shares": {"Si": 0.0, "O": 0.95, "Hf": 0.05, "Be": 0.0, "Nb": 0.0}, "lowest_empty_state_shares": {"Si": 0.03, "O": 0.34, "Hf": 0.0, "Be": 0.0, "Nb": 0.63}, "threshold_shift_V": -0.674, "largest_force_left_eV_per_angstrom": 0.084, "dopants": {"Be": {"effective_coordination_number": 2.99, "oxygen_bond_angstrom": 1.553, "share_of_its_oxygens_on_Si": 0.36, "share_of_its_oxygens_on_Hf": 0.55}, "Nb": {"effective_coordination_number": 4.29, "oxygen_bond_angstrom": 1.882, "share_of_its_oxygens_on_Si": 0.44, "share_of_its_oxygens_on_Hf": 0.39}}, "Si_O_Si_bridges": 41, "oxygens_on_one_Si": 14, "O_O_bonds": 0}, "structure_from_the_learned_potentials": {"cell_angstrom": [10.5, 10.5, 29.0], "elements": "Si Si O O O O Si Si O Si Si Si O O Si O O O O O Si Si Si O Si Si O O Si Si O Si O O O O O Si Si O O O O O O O O O O O Si O Si O O O Si O O O Si O O O O O O O O Si Si O O O O O Hf Hf Hf O O O Hf O O O O O Hf O Hf O Hf O O O O Hf O O Hf O Hf Hf Hf O O Hf Hf O Hf O O O O O Hf O O O O O Hf Hf Hf O Hf O Hf O O O O O O Hf O O O O O Hf O Hf Be O O O O Be Be O Be O O O O O O Nb Nb Nb O O Nb O", "tags": "1110111010001000001010101001111100010000111001100100101001011110011001011121111112121222212121211222122211121122221211122121211222111122222211211111111111111111111111", "positions_angstrom": [[0.648, 1.056, 13.981], [8.058, 1.137, 9.361], [1.874, 5.699, 9.703], [2.651, 1.291, 7.384], [2.975, 9.482, 16.391], [8.846, 6.308, 12.296], [6.77, 9.499, 13.919], [8.625, 1.405, 6.275], [8.533, 4.13, 17.997], [2.862, 2.906, 7.315], [1.826, 6.92, 8.668], [10.411, 3.842, 6.225], [9.336, 6.412, 17.321], [6.499, 3.457, 7.548], [7.624, 4.631, 7.592], [4.256, 3.054, 6.393], [7.015, 5.874, 6.768], [8.949, 10.359, 5.852], [5.772, 9.628, 12.623], [7.37, 8.236, 5.726], [0.042, 0.01, 11.087], [3.783, 0.12, 7.422], [2.742, 4.407, 10.132], [3.461, 9.398, 6.391], [4.432, 8.707, 12.458], [7.291, 8.768, 8.933], [8.755, 1.414, 7.918], [3.088, 7.302, 18.868], [9.653, 5.409, 13.415], [7.516, 3.993, 10.49], [0.044, 0.329, 12.642], [5.13, 5.616, 11.945], [2.096, 7.242, 5.521], [6.136, 8.044, 8.043], [7.091, 1.838, 5.789], [0.819, 2.583, 13.432], [9.135, 4.276, 7.138], [0.604, 6.722, 6.009], [6.324, 7.329, 6.579], [3.176, 3.6, 8.773], [6.655, 2.814, 13.635], [10.165, 8.87, 11.065], [7.265, 2.441, 9.916], [7.843, 4.937, 9.156], [9.776, 2.42, 5.643], [7.454, 7.997, 10.339], [1.706, 8.32, 9.453], [1.421, 3.504, 6.808], [3.222, 7.095, 7.844], [8.502, 3.721, 11.73], [3.409, 7.758, 6.366], [8.639, 8.682, 7.974], [3.286, 10.047, 14.918], [4.869, 7.239, 5.857], [3.442, 9.24, 11.311], [10.0, 7.893, 5.744], [8.78, 8.806, 6.325], [1.471, 0.175, 10.337], [7.026, 10.352, 9.18], [6.334, 4.921, 11.132], [1.514, 3.788, 12.666], [4.941, 7.233, 11.965], [1.854, 3.458, 11.112], [5.224, 0.85, 7.197], [3.758, 9.966, 8.883], [0.559, 5.107, 12.715], [3.89, 4.976, 11.118], [0.204, 5.249, 5.388], [0.657, 6.54, 7.626], [2.618, 9.559, 9.978], [5.748, 2.313, 6.676], [9.289, 0.716, 10.35], [0.631, 8.057, 17.692], [6.258, 2.368, 19.954], [7.882, 2.434, 23.606], [0.952, 8.369, 14.849], [5.685, 6.59, 15.642], [4.779, 3.972, 19.515], [4.966, 7.839, 19.407], [3.87, 9.672, 19.139], [7.143, 0.354, 14.666], [2.632, 5.938, 23.6], [10.021, 7.624, 19.44], [10.323, 2.437, 23.549], [0.395, 3.822, 17.76], [7.884, 5.932, 23.601], [2.625, 9.438, 23.604], [10.277, 7.689, 21.593], [9.028, 7.686, 23.179], [6.068, 4.13, 18.078], [6.441, 9.434, 22.079], [0.954, 2.613, 20.009], [9.029, 0.683, 23.181], [0.944, 5.915, 19.853], [7.554, 4.18, 21.79], [2.115, 0.445, 14.26], [9.01, 9.29, 19.424], [3.775, 0.685, 23.179], [5.027, 0.684, 21.594], [7.557, 0.681, 21.793], [2.005, 2.612, 18.269], [5.028, 7.683, 21.592], [3.775, 7.687, 23.176], [3.778, 4.186, 23.181], [10.032, 0.509, 19.403], [6.204, 9.424, 19.943], [7.235, 5.539, 16.103], [1.192, 5.939, 22.073], [7.297, 5.786, 18.219], [5.883, 5.966, 19.889], [6.442, 5.933, 22.078], [7.556, 7.685, 21.791], [5.027, 4.184, 21.596], [10.279, 0.685, 21.593], [0.998, 9.319, 19.964], [10.324, 5.938, 23.546], [2.173, 9.276, 18.176], [5.924, 1.167, 17.541], [3.767, 2.161, 19.253], [2.305, 7.689, 21.785], [2.307, 0.688, 21.788], [1.255, 0.669, 18.165], [6.441, 2.431, 22.079], [7.567, 2.33, 18.161], [1.189, 9.438, 22.074], [8.95, 2.324, 19.736], [5.178, 0.644, 19.392], [10.32, 9.438, 23.549], [1.192, 2.437, 22.076], [2.63, 2.438, 23.605], [8.96, 0.909, 17.66], [5.893, 7.274, 17.625], [7.584, 2.627, 16.149], [4.58, 0.537, 15.065], [5.066, 9.434, 23.547], [9.029, 4.182, 23.177], [5.072, 2.434, 23.553], [5.074, 5.938, 23.552], [7.877, 9.434, 23.612], [2.306, 4.187, 21.79], [3.018, 4.589, 18.782], [9.96, 4.137, 19.538], [10.278, 4.183, 21.591], [9.534, 4.691, 16.231], [5.642, 3.882, 14.02], [3.666, 8.8, 13.884], [3.853, 5.829, 15.952], [8.191, 9.019, 13.176], [9.583, 6.364, 14.743], [9.287, 0.351, 16.211], [2.326, 5.957, 19.074], [6.308, 8.235, 14.792], [8.026, 3.34, 13.153], [1.051, 4.92, 15.606], [8.729, 6.004, 19.747], [2.849, 4.153, 13.522], [8.985, 4.119, 14.165], [4.892, 3.338, 15.243], [2.644, 2.808, 16.395], [2.816, 4.367, 15.419], [8.678, 8.041, 11.733], [10.183, 7.904, 15.928], [10.172, 1.078, 15.22], [5.412, 5.334, 13.546], [6.043, 1.79, 15.433], [9.043, 9.306, 16.051]]}, "structure_after_r2SCAN": {"cell_angstrom": [10.5, 10.5, 29.0], "elements": "Si Si O O O O Si Si O Si Si Si O O Si O O O O O Si Si Si O Si Si O O Si Si O Si O O O O O Si Si O O O O O O O O O O O Si O Si O O O Si O O O Si O O O O O O O O Si Si O O O O O Hf Hf Hf O O O Hf O O O O O Hf O Hf O Hf O O O O Hf O O Hf O Hf Hf Hf O O Hf Hf O Hf O O O O O Hf O O O O O Hf Hf Hf O Hf O Hf O O O O O O Hf O O O O O Hf O Hf Be O O O O Be Be O Be O O O O O O Nb Nb Nb O O Nb O", "tags": "1110111010001000001010101001111100010000111001100100101001011110011001011121111112121222212121211222122211121122221211122121211222111122222211211111111111111111111111", "positions_angstrom": [[0.611, 0.828, 13.908], [8.066, 1.121, 9.358], [1.877, 5.703, 9.713], [2.651, 1.291, 7.384], [2.933, 9.231, 16.298], [8.87, 6.134, 12.194], [6.736, 9.293, 13.838], [8.625, 1.405, 6.275], [8.485, 3.822, 17.872], [2.862, 2.906, 7.315], [1.826, 6.92, 8.668], [10.411, 3.842, 6.225], [9.284, 6.13, 17.231], [6.499, 3.457, 7.548], [7.624, 4.631, 7.592], [4.256, 3.054, 6.393], [7.015, 5.874, 6.768], [8.949, 10.359, 5.852], [5.726, 9.483, 12.565], [7.37, 8.236, 5.726], [0.009, -0.105, 11.033], [3.783, 0.12, 7.422], [2.693, 4.366, 10.125], [3.461, 9.398, 6.391], [4.393, 8.56, 12.403], [7.291, 8.768, 8.933], [8.755, 1.414, 7.918], [3.011, 6.967, 18.764], [9.598, 5.162, 13.314], [7.51, 3.954, 10.462], [-0.014, 0.049, 12.612], [5.096, 5.49, 11.921], [2.096, 7.242, 5.521], [6.136, 8.044, 8.043], [7.091, 1.838, 5.789], [0.765, 2.324, 13.272], [9.135, 4.276, 7.138], [0.604, 6.722, 6.009], [6.324, 7.329, 6.579], [3.176, 3.6, 8.773], [6.622, 2.617, 13.519], [10.118, 8.772, 10.882], [7.25, 2.416, 9.885], [7.843, 4.937, 9.156], [9.776, 2.42, 5.643], [7.413, 7.947, 10.315], [1.685, 8.336, 9.396], [1.421, 3.504, 6.808], [3.222, 7.095, 7.844], [8.498, 3.645, 11.698], [3.409, 7.758, 6.366], [8.639, 8.682, 7.974], [3.242, 9.829, 14.843], [4.869, 7.239, 5.857], [3.411, 9.144, 11.277], [10.0, 7.893, 5.744], [8.78, 8.806, 6.325], [1.452, 0.146, 10.332], [7.026, 10.352, 9.18], [6.305, 4.836, 11.087], [1.475, 3.566, 12.59], [4.903, 7.096, 11.907], [1.794, 3.35, 11.011], [5.224, 0.85, 7.197], [3.758, 9.966, 8.883], [0.531, 4.882, 12.668], [3.85, 4.846, 11.127], [0.204, 5.249, 5.388], [0.657, 6.54, 7.626], [2.608, 9.544, 9.962], [5.748, 2.313, 6.676], [9.29, 0.705, 10.346], [0.589, 7.739, 17.548], [6.192, 2.017, 19.829], [7.794, 2.073, 23.483], [0.869, 8.162, 14.717], [5.638, 6.368, 15.552], [4.722, 3.621, 19.395], [4.886, 7.5, 19.311], [3.81, 9.333, 19.034], [7.147, 0.146, 14.564], [2.544, 5.577, 23.477], [9.952, 7.276, 19.298], [10.236, 2.076, 23.426], [0.352, 3.501, 17.65], [7.796, 5.571, 23.478], [2.538, 9.076, 23.48], [10.19, 7.328, 21.469], [8.941, 7.325, 23.056], [6.019, 3.788, 17.962], [6.354, 9.072, 21.956], [0.88, 2.247, 19.878], [8.942, 0.322, 23.058], [0.883, 5.571, 19.725], [7.467, 3.819, 21.666], [2.083, 0.238, 14.184], [8.96, 8.951, 19.279], [3.688, 0.324, 23.056], [4.94, 0.323, 21.471], [7.469, 0.32, 21.67], [1.946, 2.259, 18.147], [4.94, 7.322, 21.469], [3.688, 7.326, 23.053], [3.69, 3.825, 23.058], [9.981, 0.178, 19.288], [6.136, 9.074, 19.818], [7.156, 5.28, 15.99], [1.104, 5.578, 21.95], [7.22, 5.459, 18.104], [5.806, 5.609, 19.768], [6.354, 5.572, 21.955], [7.468, 7.324, 21.668], [4.94, 3.823, 21.473], [10.191, 0.324, 21.47], [0.929, 8.982, 19.837], [10.237, 5.577, 23.423], [2.116, 8.947, 18.071], [5.887, 0.851, 17.404], [3.713, 1.808, 19.098], [2.218, 7.328, 21.662], [2.219, 0.327, 21.664], [1.192, 0.329, 18.043], [6.353, 2.07, 21.956], [7.521, 2.017, 18.05], [1.102, 9.077, 21.951], [8.872, 2.005, 19.631], [5.129, 0.296, 19.254], [10.232, 9.077, 23.425], [1.105, 2.076, 21.953], [2.543, 2.076, 23.482], [8.922, 0.606, 17.553], [5.829, 6.977, 17.537], [7.54, 2.35, 16.039], [4.547, 0.301, 14.955], [4.979, 9.072, 23.423], [8.941, 3.821, 23.053], [4.985, 2.072, 23.43], [4.987, 5.576, 23.429], [7.789, 9.073, 23.488], [2.219, 3.826, 21.666], [2.963, 4.251, 18.682], [9.895, 3.804, 19.423], [10.191, 3.822, 21.468], [9.532, 4.42, 16.154], [5.62, 3.683, 13.933], [3.616, 8.582, 13.817], [3.822, 5.568, 15.89], [8.147, 8.804, 13.07], [9.54, 6.106, 14.648], [9.238, 0.094, 16.096], [2.263, 5.615, 18.949], [6.268, 8.026, 14.698], [8.001, 3.128, 13.087], [1.038, 4.659, 15.536], [8.658, 5.661, 19.634], [2.814, 3.884, 13.449], [8.974, 3.861, 14.099], [4.856, 3.112, 15.13], [2.617, 2.518, 16.29], [2.804, 4.097, 15.348], [8.708, 7.873, 11.639], [10.127, 7.653, 15.806], [10.144, 0.869, 15.153], [5.393, 5.16, 13.503], [6.001, 1.552, 15.326], [8.987, 9.055, 15.919]]}, "run_times": ["melt and quench of 2 cells with the learned potential PET-MAD, 64 runs (166 atoms): 3,505 to 8,430 s each on 4 vCPUs (AMD EPYC).", "r²SCAN relaxation, 128 runs (166 atoms): 115 to 928 s each on 16 vCPUs (AMD EPYC, Intel Xeon).", "HSE06 single point, 4 runs (166 atoms): 408 to 660 s each on 16 vCPUs (AMD EPYC, Intel Xeon)."]}